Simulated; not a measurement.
{"formula": "TlAg2F6", "space_group": "P2_1/c", "property": "orbital make-up of the electronic states", "method": {"name": "r²SCAN, with Löwdin's projections of the states", "program": "our DFT code", "known_error": "In our tests on 61 crystals, our DFT code and VASP agreed within 0.05 eV on a centre and 1 point on a share nine times in ten, but another choice of orbitals often changes a share by 10 to 60% of itself, and typically moves a centre by 0.1 eV, or by 0.3 for an early metal's d and 0.7 for a metal's p."}, "notes": ["Our DFT code projects the states on free atoms' orbitals, made orthogonal by Löwdin's method, and our own script averages over energy, so counts and shares are approximate.", "A shell's centre is the mean energy of the middle 80% of its filled states, over all its element's atoms, and its marks are the means around their 10% and 90% points. Its count includes its share of the bonds, so a formally empty shell has one too.", "What a shell has below the lowest energy that is counted, as in the 2s bands of N, O and F, is left out, so its count can be short.", "Energies are from the Fermi level, and states are counted down to −12 eV, or −17 for Tl 6s. A shell may have gaps between its marks, so its centre is a mean and needn't be a level. Weight in a distant band can pull a mark far out, and the centre too.", "Densities of states are of both spins, and are converged to about 5%, except beside narrow peaks and in dips. Those at the Fermi level are averaged over about 0.1 eV, so beside a steep edge they take in its tail.", "The rest of the states lies in shells that aren't named, such as most elements' outer s, or in no orbital, as between the atoms. Most metals' empty p shells aren't projected on, so their neighbours' counts and shares take in part of that weight.", "These states are calculated without spin–orbit coupling, which would split Tl 6p.", "The remaining notes are on the crystal's structure and ground state.", "Without a U, r²SCAN can turn an insulating oxide or halide with moments into a metal.", "r²SCAN can give a metal moments that are too large, or that the real one lacks, and can choose the wrong order."], "caution": "The crystal's structure or ground state is in some doubt; see the notes after the results.", "values": {"filled_shells": {"Tl 6s": {"electrons_per_atom": 0.7, "centre_eV": -6.71, "lower_mark_eV": -6.8, "upper_mark_eV": -4.6}, "Tl 6p": {"electrons_per_atom": 0.5, "centre_eV": -4.66, "lower_mark_eV": -5.4, "upper_mark_eV": -2.2}, "Ag 4d": {"electrons_per_atom": 9.6, "centre_eV": -1.92, "lower_mark_eV": -4.4, "upper_mark_eV": -0.7}, "F 2p": {"electrons_per_atom": 5.6, "centre_eV": -3.89, "lower_mark_eV": -5.5, "upper_mark_eV": -2.0}}, "states_at_the_fermi_level_per_eV_per_atom": 0.23, "mean_states_per_eV_per_atom_in_ranges_from_the_fermi_level": {"−1.5 to 0 eV": 0.58, "−0.3 to 0 eV": 0.26, "0 to 0.3 eV": 0.31, "0 to 1.5 eV": 0.079}, "shares_at_the_fermi_level_percent": {"Ag 4d": 68, "F 2p": 29, "Tl 6p": 1, "the rest": 2}, "states_at_the_fermi_level_per_eV_per_atom_of_its_element": {"Tl 6s": 0.005, "Tl 6p": 0.013, "Ag 4d": 0.7, "F 2p": 0.1}}, "structure": {"cell": {"a": 5.99, "b": 4.952, "c": 11.391, "beta": 119.31}, "sites": [["Tl", "2a", 0, 0, 0], ["Ag", "4e", 0.3157, 0.0414, 0.8181], ["F", "4e", 0.0094, 0.2566, 0.849], ["F", "4e", 0.2909, 0.7091, 0.4759], ["F", "4e", 0.3451, 0.1887, 0.1737]], "relaxed_in": "r²SCAN", "starting_structure": "a calculated one from the Alexandria database"}, "ground_state": {"method": "r²SCAN", "program": "our DFT code", "energy_above_hull_meV_per_atom": 64, "magnetic_order": "ferromagnetic", "kind_of_order_is_decided_in_this_method": false}, "notes_on_the_results": {"notes": ["Within 1.5 eV of the Fermi level the density of states, per eV and atom and averaged over about 0.1 eV, is highest (1.26) at the lower end of that range. Unaveraged, it is under 0.002, as in a gap or a very light band, from about +0.37 to +1.17 eV.", "The remaining notes are on the crystal's structure and ground state.", "The magnetic order is undecided, since the lowest states are too close to rank with confidence."]}, "run_times": {"this_property": ["Our DFT code, r²SCAN single point with density of states (18 atoms, 168 k-points, 1,001-point k-mesh for the density of states, spin-polarised): 2.8 min on 16 vCPUs (Intel Xeon)."]}}